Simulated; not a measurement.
{"guest": "Pt", "face": "Rh(211)", "about": "Pt in place of Rh, from the face inwards. That bears on whether it gathers at the face of a growing film of Rh, or is buried in it. The face was cut from the crystal with a = 3.81 Å. It has (111) terraces three atoms wide, between (100) steps. In r²SCAN+rVV10 a thinner clean slab has a lower magnetic state, which isn't used.", "method": "Plane-wave PAW DFT in VASP 6.6.1, with its usual datasets at 450 eV. rev-vdW-DF2 made the structures, from the proposals of the learned potential PET-MAD. RPBE, BEEF-vdW and r²SCAN+rVV10 are single points on those, with all lengths scaled to each one's own lattice. The face is an ideal one, in a small cell with no other defect, and energies are electronic unless they say otherwise. The slab is Rh56, 10.0 Å thick with its lowest 16 atoms held, in a cell of 0.71 nm² by 23.6 Å. Its k-mesh is 3×3 for structures and 4×4 shifted for energies, which are extrapolated from a Gaussian smearing of 0.2 eV, and have a dipole correction. The slab's runs have no spin, and each state was tested for a magnet from one start in rev-vdW-DF2. Against rev-vdW-DF2's, lengths are +1.2% in RPBE, +1.2% in BEEF-vdW, -0.3% in r²SCAN+rVV10. The guest is counted from solid Pt, and the atom that it replaces from solid Rh.", "search": "One Rh atom was replaced in each of 4 of its planes. At each site, PET-MAD relaxed 32 starts up to 1.5 Å off the site, and DFT the lowest one or two that stayed within 2.4 Å of it and left the other atoms on theirs. Any structure in which whole planes of the film had slid was set aside, even if lower, since these values are for the unfaulted film. The guest may be lower between the atoms, on top of the face, or where a neighbour has filled the site, none of which is sought here, and nor is any barrier.", "known_errors": ["Our check against measurements, mostly quoted ones, had only lone atoms in pure metals, with no halogen and only two on a lattice site. It added the interstitials' zero-point energies. For the deepest H's energy against the enthalpy of solution in the bulk, in 14 cases (H), rev-vdW-DF2 was off by a mean 0.11 eV (24% of their mean size), and by 21% in the changes between them, which met our mark. The first figure is 42% in RPBE, 52% in BEEF-vdW and 23% in r²SCAN+rVV10. For the face's state against the deepest, beside the enthalpy of segregation, in 15 cases (C, S, Si and H), rev-vdW-DF2 was off by a mean 0.29 eV (23% of their mean size), and by 56% in the changes between them, which missed our mark. The first figure is 25% in RPBE, 25% in BEEF-vdW and 30% in r²SCAN+rVV10. Those on a lattice site were off by 0.70 eV (50%) and 0.75 eV (79%), against measurements that we had marked beforehand as weak.", "In random samples, the differences between a case's states and tops moved by a mean 0.01 eV (1% of their mean size) and at most 0.10 eV, in 174 cases, with two more k-points each way in rev-vdW-DF2. Lone atoms' formation energies then moved by a mean 0.01 eV (1% of their mean size) and at most 0.14 eV, in 171 cases. The Bader charges' grid wasn't tested.", "Our DFT code, a second code with its own datasets, differed on the energies between states and tops by a mean 0.02 eV (1% of their mean size) and at most 0.14 eV, in 122 cases, and in r²SCAN+rVV10 by a mean 0.02 eV (1% of their mean size) and at most 0.15 eV, in 122 cases. It didn't repeat the formation energies.", "On lattice sites, a larger slab moved those differences in rev-vdW-DF2 by a mean 0.11 eV (13% of their mean size) and at most 0.53 eV, in 18 cases, and the formation energies by a mean 0.09 eV (5% of their mean size) and at most 0.59 eV, in 20 cases.", "Between the atoms, a larger slab moved those differences in rev-vdW-DF2 by a mean 0.08 eV (4% of their mean size) and at most 0.37 eV, in 9 cases, and the formation energies by a mean 0.05 eV (4% of their mean size) and at most 0.20 eV, in 9 cases.", "With three times the starts, on the same potential, 1 of 119 states and 1 of 15 tops were new or over 0.05 eV lower."], "sites": [{"site_under_the_outermost_atoms_Å": 0.0, "the_guest_lies": "in the site", "formation_energy_eV": {"rev-vdW-DF2": -0.44, "RPBE": -0.46, "BEEF-vdW": -0.42, "r²SCAN+rVV10": -0.5, "range": "0.08 eV, 18% of their mean size", "signs": "agree"}, "energy_over_that_at_4.5_Å_eV": {"rev-vdW-DF2": -0.39, "RPBE": -0.39, "BEEF-vdW": -0.38, "r²SCAN+rVV10": -0.42, "range": "0.04 eV, 10% of their mean size", "signs": "agree"}, "in_rev-vdW-DF2": {"move_off_the_site_Å": 0.05, "height_over_the_clean_face's_outermost_atoms_Å": 0.05, "nearest_neighbours_Å": {"Rh": [2.67, 2.67, 2.68, 2.68, 2.68, 2.7, 2.7]}, "bader_charge_e": -0.3, "largest_move_of_a_film_atom_Å": 0.02, "it_and_its_neighbours_Å": "Pt 0.00 0.00 0.05; Rh 0.90 1.01 -2.25; Rh -0.81 -1.08 -2.25; Rh -2.54 0.32 -0.71; Rh -0.83 2.43 -0.71; Rh 1.75 -1.43 -1.40; Rh -1.71 -2.09 0.00; Rh 1.70 2.09 0.00"}}, {"site_under_the_outermost_atoms_Å": 0.7, "the_guest_lies": "in the site", "formation_energy_eV": {"rev-vdW-DF2": -0.34, "RPBE": -0.36, "BEEF-vdW": -0.32, "r²SCAN+rVV10": -0.39, "range": "0.07 eV, 20% of their mean size", "signs": "agree"}, "energy_over_that_at_4.5_Å_eV": {"rev-vdW-DF2": -0.29, "RPBE": -0.29, "BEEF-vdW": -0.28, "r²SCAN+rVV10": -0.32, "range": "0.04 eV, 14% of their mean size", "signs": "agree"}, "in_rev-vdW-DF2": {"move_off_the_site_Å": 0.08, "height_over_the_clean_face's_outermost_atoms_Å": -0.64, "nearest_neighbours_Å": {"Rh": [2.66, 2.66, 2.67, 2.67, 2.7, 2.7, 2.73, 2.73, 2.75]}, "bader_charge_e": -0.28, "largest_move_of_a_film_atom_Å": 0.03, "it_and_its_neighbours_Å": "Pt 0.00 0.00 -0.64; Rh 2.56 -0.34 0.01; Rh 0.84 -2.44 0.01; Rh -2.54 0.33 -1.39; Rh -0.83 2.43 -1.39; Rh 1.73 2.08 -0.71; Rh -1.69 -2.11 -0.71; Rh 0.86 1.04 -3.01; Rh -0.85 -1.05 -3.01; Rh 1.74 -1.42 -2.24"}}, {"site_under_the_outermost_atoms_Å": 2.2, "the_guest_lies": "in the site", "formation_energy_eV": {"rev-vdW-DF2": -0.04, "RPBE": -0.05, "BEEF-vdW": -0.03, "r²SCAN+rVV10": -0.06, "range": "0.03 eV, of values near zero", "signs": "too near zero to tell"}, "energy_over_that_at_4.5_Å_eV": {"rev-vdW-DF2": 0.01, "RPBE": 0.01, "BEEF-vdW": 0.01, "r²SCAN+rVV10": 0.02, "range": "0.01 eV, of values near zero", "signs": "too near zero to tell"}, "in_rev-vdW-DF2": {"move_off_the_site_Å": 0.01, "height_over_the_clean_face's_outermost_atoms_Å": -2.23, "nearest_neighbours_Å": {"Rh": [2.64, 2.64, 2.67, 2.69, 2.69, 2.7, 2.71, 2.71, 2.72, 2.72, 2.73, 2.73]}, "bader_charge_e": -0.23, "largest_move_of_a_film_atom_Å": 0.04, "it_and_its_neighbours_Å": "Pt 0.00 0.00 -2.23; Rh 0.81 1.10 0.03; Rh -0.91 -1.02 0.03; Rh 1.70 -1.39 -3.76; Rh 0.84 1.06 -4.56; Rh -0.87 -1.04 -4.56; Rh -1.72 1.41 -0.70; Rh 1.71 2.10 -2.22; Rh -1.72 -2.09 -2.22; Rh 2.56 -0.34 -1.37; Rh 0.84 -2.44 -1.37; Rh -0.89 2.47 -3.00; Rh -2.60 0.37 -3.00"}}, {"site_under_the_outermost_atoms_Å": 4.5, "the_guest_lies": "in the site", "formation_energy_eV": {"rev-vdW-DF2": -0.05, "RPBE": -0.06, "BEEF-vdW": -0.04, "r²SCAN+rVV10": -0.07, "range": "0.03 eV, of values near zero", "signs": "agree"}, "in_rev-vdW-DF2": {"move_off_the_site_Å": 0.01, "height_over_the_clean_face's_outermost_atoms_Å": -4.54, "nearest_neighbours_Å": {"Rh": [2.69, 2.69, 2.7, 2.7, 2.7, 2.71, 2.71, 2.71, 2.71, 2.71, 2.71, 2.72]}, "bader_charge_e": -0.27, "largest_move_of_a_film_atom_Å": 0.02, "it_and_its_neighbours_Å": "Pt 0.00 0.00 -4.54; Rh 0.87 1.04 -2.21; Rh -0.85 -1.06 -2.21; Rh 1.72 -1.40 -6.08; Rh -0.85 2.44 -5.31; Rh -2.57 0.35 -5.31; Rh -0.84 -1.06 -6.88; Rh 0.87 1.04 -6.88; Rh 2.56 -0.34 -3.74; Rh 0.85 -2.44 -3.74; Rh 1.71 2.10 -4.54; Rh -1.72 -2.10 -4.54; Rh -1.73 1.41 -2.98"}}], "run_times": ["rev-vdW-DF2 single points on a crystal at several volumes in VASP, 2 runs (1 atoms): 353 to 361 s each on 16 vCPUs (AMD EPYC, Intel Xeon).", "RPBE single points on a crystal at several volumes in VASP, 2 runs (1 atoms): 21 to 28 s each on 16 vCPUs (AMD EPYC, Intel Xeon).", "BEEF-vdW single points on a crystal at several volumes in VASP, 2 runs (1 atoms): 242 to 467 s each on 16 vCPUs (AMD EPYC, Intel Xeon).", "r²SCAN+rVV10 single points on a crystal at several volumes in VASP, 2 runs (1 atoms): 82 to 132 s each on 16 vCPUs (AMD EPYC).", "a search with the learned potential PET-MAD, 5 runs (56 atoms): 39 to 77 s each on 16 vCPUs (Intel Xeon).", "rev-vdW-DF2 relaxation of a slab in VASP, with the learned potential PET-MAD choosing the steps, 6 runs (56 atoms): 1,282 to 1,785 s each on 16 vCPUs (AMD EPYC, Intel Xeon).", "rev-vdW-DF2 single point on a slab in VASP, with Bader's charges by critic2, 5 runs (56 atoms): 768 to 1,421 s each on 16 vCPUs (AMD EPYC).", "RPBE, BEEF-vdW and r²SCAN+rVV10 single points on a slab in VASP, 5 runs (56 atoms): 3,254 to 6,842 s each on 16 vCPUs (AMD EPYC, Intel Xeon).", "rev-vdW-DF2 test for spin in VASP, 5 runs (56 atoms): 4,342 to 13,861 s each on 16 vCPUs (AMD EPYC, Intel Xeon)."]}